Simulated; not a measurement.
{"formula": "Ba2AgGa3Ge4", "space_group": "P-4m2", "property": "plasma frequency and Fermi velocity", "method": {"name": "r²SCAN", "program": "The DFT code and BoltzTraP2 26.3.1", "known_error": "In our tests on 28 metals, its plasma frequencies missed the measured ones by 13% in the median and were mostly too high, most of all in the magnets Fe and FeSn, at 1.7 and 2.6 times the measured."}, "notes": ["BoltzTraP2 interpolated the bands from 594 irreducible k-points. The sums over the Fermi surface are at 300 K, without spin–orbit coupling. The plasma frequency is Drude's, unscreened. All electrons are taken to have one mean free path λ, which isn't calculated. Correlations that make electrons heavier are left out."], "structure": {"cell": {"a": 4.709, "c": 10.312}, "sites": [["Ba", "2g", 0, 0.5, 0.2486], ["Ag", "1a", 0, 0, 0], ["Ga", "1b", 0.5, 0.5, 0], ["Ga", "2g", 0, 0.5, 0.6221], ["Ge", "1c", 0.5, 0.5, 0.5], ["Ge", "1d", 0, 0, 0.5], ["Ge", "2g", 0, 0.5, 0.8702]], "relaxed_in": "r²SCAN", "starting_structure": "a calculated one from the Alexandria database"}, "values": {"plasma_frequency_eV": 4.42, "rms_fermi_velocity_1e5_m_per_s": 7.01, "resistivity_times_mean_free_path_1e-16_ohm_m2": 21.4, "lowest_plasma_frequency_eV": 1.42, "highest_plasma_frequency_eV": 5.32, "resistivity_times_mean_free_path_along_best_axis_1e-16_ohm_m2": 15.2, "resistivity_times_mean_free_path_along_worst_axis_1e-16_ohm_m2": 118}, "ground_state": {"method": "r²SCAN", "program": "dft", "energy_above_hull_meV_per_atom": 62, "magnetic_order": "none"}, "notes_on_the_results": {"notes": ["The plasma frequency is 5.32 eV in the ab plane and 1.42 along c, with a root mean square of 4.42. On their own k-mesh, these sums have 0.35 states per eV and atom at the Fermi level.", "The resistivity times λ is 15.2 × 10⁻¹⁶ Ω m² in the ab plane and 118 along c, with a harmonic mean of 21.4."]}, "run_times": {"this_property": ["r²SCAN single point with band energies (10 atoms, 196 k-points, bands at 40 k-points): 27 s on 4 vCPUs (AMD EPYC).", "r²SCAN single point with band energies, 6 runs (10 atoms, 196 k-points): from 15 s (bands at 105 k-points) to 40 s (bands at 320 k-points) on 16 vCPUs (AMD EPYC), summing to 2.9 min.", "BoltzTraP2, band interpolation and Boltzmann transport, 4 runs (10 atoms): from 6 s (6 bands, 40 irreducible k-points) to 9 s (7 bands, 594 irreducible k-points) on 4 vCPUs (AMD EPYC), summing to 28 s.", "Together these used 50 vCPU-minutes."]}}